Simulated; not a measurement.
{"formula": "PuMn2", "space_group": "R-3m", "property": "orbital make-up of the electronic states", "method": {"name": "r²SCAN, with Löwdin's projections of the states", "program": "our DFT code", "known_error": "In our tests on 61 crystals, our DFT code and VASP agreed within 0.05 eV on a centre and 1 point on a share nine times in ten, but another choice of orbitals often changes a share by 10 to 60% of itself, and typically moves a centre by 0.1 eV, or by 0.3 for an early metal's d and 0.7 for a metal's p."}, "notes": ["Our DFT code projects the states on free atoms' orbitals, made orthogonal by Löwdin's method, and our own script averages over energy, so counts and shares are approximate.", "A shell's centre is the mean energy of the middle 80% of its filled states, over all its element's atoms, and its marks are the means around their 10% and 90% points. Its count includes its share of the bonds, so a formally empty shell has one too.", "Energies are from the Fermi level, and states are counted down to −12 eV, or −17 for Pu 6d. A shell may have gaps between its marks, so its centre is a mean and needn't be a level. Weight in a distant band can pull a mark far out, and the centre too.", "In reality the 5f states of Pu are much changed by spin–orbit coupling and by correlation, which are left out, so their figures are only a rough guide.", "Densities of states are of both spins, and are converged to about 5%, except beside narrow peaks and in dips. Those at the Fermi level are averaged over about 0.1 eV, so beside a steep edge they take in its tail.", "The rest of the states lies in shells that aren't named, such as most elements' outer s, or in no orbital, as between the atoms. Most metals' empty p shells aren't projected on, so their neighbours' counts and shares take in part of that weight.", "The d shell of Pu is wide enough to take in part of the neighbours' states, so its weight in the filled states and at the Fermi level can be too high.", "The remaining notes are on the crystal's structure and ground state.", "A partly filled 5f shell has several states in r²SCAN, and a calculation can end in one that is up to 0.1 eV per atom above the lowest, with another gap and another ranking of the magnetic orders. In our tests, r²SCAN's volumes for metals with moments on plutonium ran from 6% too small to 10% too large. An order of the 5f electrons can distort a crystal far more here than it really does: in our tests it strained a cubic one by 3.5%.", "The ground state's moments on plutonium are the spins alone, without the orbital moments that spin–orbit coupling brings. The real moments on plutonium, and their order, may be quite different, and in many such metals they vanish.", "DFT can miss strong correlation in the 5f bands of plutonium, so the real states at the Fermi level may be quite different.", "r²SCAN can give a metal moments that are too large, or that the real one lacks, and can choose the wrong order.", "r²SCAN's large moments on Mn made several metals' volumes over 5% too large in our tests."], "caution": "The crystal's structure or ground state is in some doubt; see the notes after the results.", "values": {"filled_shells": {"Pu 6d": {"electrons_per_atom": 3.0, "centre_eV": -2.25, "lower_mark_eV": -4.4, "upper_mark_eV": -0.5}, "Pu 5f": {"electrons_per_atom": 5.3, "centre_eV": -1.24, "lower_mark_eV": -2.0, "upper_mark_eV": -0.5}, "Mn 3d": {"electrons_per_atom": 5.6, "centre_eV": -2.88, "lower_mark_eV": -3.9, "upper_mark_eV": -1.0}}, "states_at_the_fermi_level_per_eV_per_atom": 0.59, "mean_states_per_eV_per_atom_in_ranges_from_the_fermi_level": {"−1.5 to 0 eV": 1.55, "−0.3 to 0 eV": 0.75, "0 to 0.3 eV": 1.12, "0 to 1.5 eV": 1.52}, "shares_at_the_fermi_level_percent": {"Mn 3d": 38, "Pu 6d": 23, "Pu 5f": 23, "the rest": 16}, "states_at_the_fermi_level_per_eV_per_atom_of_its_element": {"Pu 6d": 0.41, "Pu 5f": 0.4, "Mn 3d": 0.33}}, "structure": {"cell": {"a": 5.55, "c": 12.184}, "sites": [["Pu", "6c", 0, 0, 0.3776], ["Mn", "3a", 0, 0, 0], ["Mn", "9d", 0.5, 0, 0.5]], "relaxed_in": "r²SCAN", "starting_structure": "a measured one from the Crystallography Open Database"}, "ground_state": {"method": "r²SCAN", "program": "our DFT code", "energy_above_hull_meV_per_atom": 0, "magnetic_order": "ferrimagnetic", "kind_of_order_is_decided_in_this_method": false}, "notes_on_the_results": {"notes": ["Within 1.5 eV of the Fermi level the density of states, per eV and atom and averaged over about 0.1 eV, is highest (2.38) at the lower end of that range. Within 1.5 eV of the Fermi level it is lowest (0.59) at the Fermi level.", "The remaining notes are on the crystal's structure and ground state.", "Its volume ends 12% larger than in the measured structure from which it began, which is beyond the usual error.", "The crystal's relaxation began in space group Fd-3m with 6 atoms in the primitive cell, and didn't keep that symmetry.", "The magnetic order is undecided, since the lowest states are too close to rank with confidence.", "Its orders lie further apart than couplings of spins could put them, mostly by their fillings of the 5f orbitals, so the order is in doubt."]}, "run_times": {"this_property": ["Our DFT code, r²SCAN single point with density of states (6 atoms, 8×8×8 k-mesh, 15×15×15 k-mesh for the density of states, spin-polarised): 31 s on 16 vCPUs (AMD EPYC)."]}}